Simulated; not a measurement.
{"formula": "Mg3(PO4)2·22H2O", "space_group": "P-1", "property": "refractive index and optical absorption", "method": {"name": "r²SCAN+rVV10 by independent particles, moved to HSE06's gap, without excitons, local fields, phonons or spin–orbit coupling", "program": "dft", "known_error": "In our tests on three crystals of molecules or rare-gas atoms the refractive index was 6 to 9% too high, partly because their relaxed cells are denser than the measured ones."}, "notes": ["The onsets rest on HSE06's gap, which is too narrow in such crystals, and leave out excitons, which lower a real edge and so take back much of that error, or reverse it. In our two tests, that gap lay 0.3 and 0.4 eV above the measured edge of absorption.", "The remaining notes are on the crystal's structure and ground state.", "In a crystal of molecules, the gap in r²SCAN+rVV10 was typically 35 to 45% narrower than by G₀W₀ in our tests."], "values": {"refractive_index_at_long_wavelengths": 1.47, "electronic_permittivity": 2.16, "refractive_index_at_589_nm": 1.48, "refractive_index_at_589_nm_by_polarisation": {"at 25° from b": 1.47, "at 29° from a": 1.48, "at 44° from c": 1.48}, "birefringence_at_long_wavelengths": 0.017, "birefringence_at_589_nm": 0.017, "abbe_number": 86, "onset_of_direct_absorption_at_1_per_μm_eV": 7.71, "onset_above_band_gap_eV": 0.89, "onset_of_direct_absorption_at_10_per_μm_eV": 8.45, "direct_absorption_at_589_nm_per_μm": 0, "efficiency_of_an_ideal_solar_cell_0.5_μm_thick_by_direct_absorption_percent": 0.0}, "measured": ["Measured: refractive index 1.461 (at 589 nm, least principal value).", "Measured: refractive index 1.465 (at 589 nm, middle principal value)."], "structure": {"cell": {"a": 6.865, "b": 6.853, "c": 15.816, "alpha": 87.81, "beta": 99.05, "gamma": 119.83}, "sites": [["Mg", "1a", 0, 0, 0], ["Mg", "2i", 0.2325, 0.3157, 0.3493], ["H", "2i", 0.0072, 0.7755, 0.5212], ["H", "2i", 0.0077, 0.8151, 0.3784], ["H", "2i", 0.0837, 0.0483, 0.7404], ["H", "2i", 0.0973, 0.6673, 0.7726], ["H", "2i", 0.1399, 0.5572, 0.2273], ["H", "2i", 0.1361, 0.9287, 0.2554], ["H", "2i", 0.1402, 0.2718, 0.151], ["H", "2i", 0.1966, 0.4191, 0.6149], ["H", "2i", 0.191, 0.8854, 0.607], ["H", "2i", 0.1661, 0.7916, 0.1073], ["H", "2i", 0.1787, 0.7336, 0.0119], ["H", "2i", 0.1793, 0.6186, 0.413], ["H", "2i", 0.1981, 0.4857, 0.9495], ["H", "2i", 0.3086, 0.15, 0.8836], ["H", "2i", 0.3236, 0.208, 0.14], ["H", "2i", 0.3336, 0.7014, 0.8971], ["H", "2i", 0.4333, 0.2504, 0.9773], ["H", "2i", 0.4305, 0.384, 0.7382], ["H", "2i", 0.4363, 0.6194, 0.7398], ["H", "2i", 0.4156, 0.7659, 0.3818], ["H", "2i", 0.5108, 0.2776, 0.4885], ["H", "2i", 0.4724, 0.1331, 0.4046], ["P", "2i", 0.4821, 0.026, 0.7581], ["O", "2i", 0.0274, 0.8082, 0.5827], ["O", "2i", 0.0423, 0.3179, 0.5864], ["O", "2i", 0.0685, 0.3924, 0.2375], ["O", "2i", 0.0724, -0.0038, 0.2897], ["O", "2i", 0.0911, 0.769, 0.0465], ["O", "2i", 0.1918, 0.2131, 0.1093], ["O", "2i", 0.2829, 0.1668, 0.9419], ["O", "2i", 0.2613, 0.8226, 0.2087], ["O", "2i", 0.3088, 0.6468, 0.9551], ["O", "2i", 0.3484, 0.1349, 0.7827], ["O", "2i", 0.3228, 0.6208, 0.4099], ["O", "2i", 0.3976, 0.7915, 0.7967], ["O", "2i", 0.4498, 1.0001, 0.6595], ["O", "2i", 0.4061, 0.2022, 0.4356], ["O", "2i", 0.4705, 0.5234, 0.7061]], "relaxed_in": "r²SCAN+rVV10", "starting_structure": "a measured one from the Crystallography Open Database"}, "ground_state": {"method": "r²SCAN+rVV10", "program": "dft", "energy_above_hull_meV_per_atom": 2, "magnetic_order": "none"}, "notes_on_the_results": {"notes": ["Every transition is moved up by 1.31 eV, which makes the least direct gap 6.82 eV, as in HSE06. That is also its band gap.", "The transition across r²SCAN+rVV10's least direct gap, at Γ, is forbidden or nearly so: its Kane energy 2|p|²/m is under 0.01 eV. The first transition at that point whose mean Kane energy is 1 eV or more lies 1.26 eV higher.", "Direct absorption that is under 1 per μm, but can still matter in a thick piece, begins at the least direct gap of 6.82 eV.", "Some polarisation reaches 1 per μm at 7.55 eV, and at 8.03 eV all of them do, a spread of 0.48 eV. The first polarisation lies at 21° from b and the last at 30° from c, 90° apart.", "Up to 14 eV, the mean ε₂, smoothed by 0.1 eV, has a peak of 1.7 at 11.5 eV."]}, "run_times": {"this_property": ["HSE06 single point with band energies (79 atoms, 12 k-points, bands at 6 k-points): 38 s on 32 vCPUs (Intel Xeon).", "r²SCAN+rVV10 single point with independent-particle optics (79 atoms, 32 k-points, 16-point k-mesh for the optics, 311 bands, k·p interpolation between the k-points): 2.6 min on 16 vCPUs (Intel Xeon).", "r²SCAN+rVV10 single point with independent-particle optics (79 atoms, 32 k-points, 1 k-point for the optics, 127 empty bands): 65 s on 16 vCPUs (Intel Xeon).", "Together these used 79 vCPU-minutes."]}}